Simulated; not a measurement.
{"formula": "ZrInBi", "space_group": "P4/nmm", "property": "Bader charges", "method": {"name": "r²SCAN+rVV10, with Bader's analysis of the density", "program": "our DFT code", "known_error": "In our tests on over 100 crystals, our DFT code's and VASP's mean charges of an element differed by 0.01 e in the median, and by about 0.3 e at most, in perchlorates, where our DFT code's match a calculation with all the electrons."}, "notes": ["A Bader charge is not an oxidation state: in a salt it's usually smaller, and in an alloy it also counts how the atoms share the space.", "Our own script averages the atoms' charges, and gives any maximum of the density on a bond between two like atoms of a non-metal or metalloid to those atoms.", "Electrons between the atoms, as in an electride, count as an atom's unless the density has a maximum there.", "The values leave out spin–orbit coupling."], "values": {"mean_charges_e": {"Zr": 1.06, "In": 0.05, "Bi": -1.11}, "mean_basin_volumes_Å3": {"Zr": 18.2, "In": 26.3, "Bi": 32.3}}, "structure": {"origin_choice": 2, "cell": {"a": 3.92, "c": 9.998}, "sites": [["Zr", "2c", 0.25, 0.25, 0.0932], ["In", "2c", 0.25, 0.25, 0.4188], ["Bi", "2c", 0.25, 0.25, 0.7871]], "relaxed_in": "r²SCAN+rVV10", "starting_structure": "a calculated one from the Alexandria database"}, "ground_state": {"method": "r²SCAN+rVV10", "program": "our DFT code", "energy_above_hull_meV_per_atom": 87, "magnetic_order": "none"}, "run_times": {"this_property": ["Our DFT code, r²SCAN+rVV10 single point with Bader charges (6 atoms, 588 k-points): 19 s on 4 vCPUs (AMD EPYC)."]}}